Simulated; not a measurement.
{"formula": "Sr2Cu3O5", "space_group": "Cmmm", "property": "refractive index and optical absorption", "method": {"name": "r²SCAN by independent particles, moved to HSE06's gap, without excitons, local fields, phonons or spin–orbit coupling", "program": "dft", "known_error": "We have no test on magnets, and in our tests on 54 other crystals with direct gaps over 1.2 eV, it missed the refractive index measured below the gap by 3% on average."}, "notes": ["The onsets share the error of HSE06's gap. In our tests on nine magnetic oxides of copper, HSE06's gap was always wider than the measured one, by 1.4 eV on average.", "The remaining notes are on the crystal's structure and ground state.", "r²SCAN can choose the wrong magnetic order, or give one to a crystal that really has none."], "caution": "Some of these results are doubtful; see the notes after them.", "values": {"refractive_index_at_long_wavelengths": 2.38, "electronic_permittivity": 5.65, "refractive_index_at_589_nm": 2.62, "refractive_index_at_589_nm_by_polarisation": {"along a": 3.15, "along b": 2.65, "along c": 1.9}, "birefringence_at_long_wavelengths": 0.899, "birefringence_at_589_nm": 1.252, "abbe_number": 6.1, "onset_of_direct_absorption_at_1_per_μm_eV": 3.11, "onset_above_band_gap_eV": 0.48, "onset_of_direct_absorption_at_10_per_μm_eV": 3.12, "direct_absorption_at_589_nm_per_μm": 0, "efficiency_of_an_ideal_solar_cell_0.5_μm_thick_by_direct_absorption_percent": 2.8}, "structure": {"cell": {"a": 3.916, "b": 19.347, "c": 3.473}, "sites": [["Sr", "4i", 0, 0.1017, 0], ["Cu", "2c", 0.5, 0, 0.5], ["Cu", "4j", 0, 0.3009, 0.5], ["O", "2d", 0, 0, 0.5], ["O", "4j", 0, 0.203, 0.5], ["O", "4j", 0, 0.3998, 0.5]], "relaxed_in": "r²SCAN", "starting_structure": "a calculated one from the Materials Project"}, "ground_state": {"method": "r²SCAN", "program": "dft", "energy_above_hull_meV_per_atom": 7, "magnetic_order": "antiferromagnetic"}, "notes_on_the_results": {"notes": ["Every transition is moved up by 2.12 eV, which makes the least direct gap 3.11 eV, as in HSE06. The band gap in HSE06 is 2.62 eV, and without phonons nothing is absorbed between the two.", "The transition across r²SCAN's least direct gap is weak: its Kane energy 2|p|²/m is 0.26 eV, as a mean over polarisations (0.00 along a, 0.79 along b and 0.00 along c). The first transition at that point whose mean Kane energy is 1 eV or more lies 0.48 eV higher. But absorption is strong just above that gap, so the transition across the least direct gap doesn't describe the edge.", "Some polarisation reaches 1 per μm at 3.11 eV, and at 3.40 eV all of them do, a spread of 0.29 eV. By axis, it is first reached at 3.13 eV along a, 3.11 eV along b and 3.40 eV along c.", "Up to 10 eV, the mean ε₂, smoothed, has peaks of 19 at 3.6 eV and 3.2 at 7.0 eV.", "Sunlight (AM1.5G) offers 4.8 mA/cm² above the band gap of 2.62 eV, of which a film 500 nm thick on a mirror, with no reflection at its front, absorbs 1.3. With only the radiative loss of a perfect absorber with that gap, a film's efficiency would be 2.8%. That counts only direct absorption. With so indirect a gap a real film also absorbs with a phonon's help, as silicon does, and could be far more efficient. That is as uncertain as the absorption near the edge.", "The shift exceeds the gap that it corrects, so the strength of the absorption near the edge is uncertain. Where that absorption is strong, the index is uncertain too, even at long wavelengths. In a magnet one shift for all transitions is crude, and those within an ion's own shell, which colour many such crystals, are missing. Its magnetic order, with its orbitals, has less symmetry than the given structure, and so adds to any difference between polarisations. Domains, or warmth, would average that part out.", "The order of its spins splits polarisations that the given structure makes alike, so the spread of the onsets is unsure, and the birefringence may owe something to that order.", "The remaining notes are on the crystal's structure and ground state.", "Learned potentials relaxed some other structures of this formula and put them higher, and DFT didn't calculate them, so one may still be lower.", "Without a U, the gap in r²SCAN of a compound with moments on an open d shell can be several times too narrow."]}, "run_times": {"this_property": ["HSE06 single point with band energies (20 atoms, 30 k-points, bands at 6 k-points, spin-polarised): 6.2 min on 16 vCPUs (Intel Xeon).", "r²SCAN single point with independent-particle optics, 2 runs (20 atoms, 147 k-points, spin-polarised): 34 s (1 k-point for the optics, 46 empty bands) and 17 min (78 empty bands) on 16 vCPUs.", "Together these used 6.4 vCPU-hours."]}}